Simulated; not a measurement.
{"step": "PH* → H* + P*", "face": "NiSi(010)", "about": "Part of a network of reactions for the thermal atomic layer deposition of NiSi on itself. The slab was cut from the crystal at rev-vdW-DF2's lattice (a = 5.156, b = 3.364, c = 5.600 Å), and is 6.7 Å thick, with its lowest 40% of atoms held and Ni and Si outermost. In rev-vdW-DF2 its surface energy is 16% above that of the lowest face that was tried, (111), at chemical potentials midway between those of the film's equilibria with its two neighbouring solids. In rev-vdW-DF2's tests of this slab with Cl, CO and an adatom, a finer k-mesh than the energies' moved an energy of adsorption by up to 0.01 eV (0.9%), a wider cell (where the site was the same) by 0.05 eV (3.9%), and more held layers by 0.03 eV (2.3%), where the percentages are of those energies' mean size. Large adsorbates in the wide cell also shift the top atoms sideways, by up to 0.5 Å, which those tests don't cover. ", "method": "Plane-wave PAW DFT in our DFT code. rev-vdW-DF2 made the structures and vibrations, from starts that learned potentials proposed, and r²SCAN+rVV10, optB88-vdW and RPBE are single points on those structures. optB88-vdW is close kin to rev-vdW-DF2, so their agreement shows little, and RPBE has no dispersion, so it binds large fragments too weakly. A star marks what is adsorbed. Each fragment is alone in its cell on a clean face, where a film that grows is crowded and rough. Energies are electronic, with no zero-point energy unless they say so. The slab is Ni40Si40, with its lowest 32 atoms held, in a cell of 1.16 nm² by 22.5 Å, with a dipole correction. Its k-mesh is 2×2 shifted for structures and 3×3 shifted for energies, which are extrapolated from a Gaussian smearing of 0.2 eV. Each energy had a search for lower electronic states. rev-vdW-DF2's also tested for a magnet, and the other methods have spin only where it found one. Wavenumbers are with the slab held still, so by the reduced mass the stretch of a bond to one of its atoms is too low, by up to about half where that atom is much the lighter. Reactants and products are each at their lowest found, and apart, from runs that aren't among those timed here. Atoms count as bonded within 1.22 times the sum of their covalent radii plus 0.1 Å, and hollows of different stacking aren't told apart.", "search": "The learned potential PET-MAD began 18 scans and 40 guesses with the bonds half made, and refined the lowest, which it also tried at 24 other places. Another learned potential climbed from 32 copies of the lowest tops. DFT tried 2 of the lowest paths, and a lower one may exist. Moves between sites and conformers are taken to be faster than the step. One calculator jumped between all these structures, which is the likely cause of any warning on its trajectory's energy.", "known_errors": ["Against 15 barriers of small molecules on Ru, Rh, Ir and NiAl, derived from measurements (three are those of functionals that match molecular beams, one of them RPBE), the mean absolute error was 0.41 eV (46% of the mean size) in rev-vdW-DF2, 0.50 (55%) in r²SCAN+rVV10, 0.35 (39%) in optB88-vdW and 0.16 (18%) in RPBE. On average rev-vdW-DF2 put the 7 from the gas 0.56 eV (77%) too low, the 5 splittings on the surface 0.29 eV (31%) too low and the 3 recombinations 0.28 eV (22%) too high. In rev-vdW-DF2, 29 differences between them of over 0.2 eV (0.87 on average) were 58% off, and 86% had the right sign. So rev-vdW-DF2 missed our pass mark (0.2 eV and 25%, with differences under 50% off and 85% right in sign). RPBE met it. Trends between faces are barely tested. No measured case had a halogen, a precursor or a large ligand, or was on Mo or a silicide.", "A random 162 steps were searched again on PET-MAD alone, about three times as hard and from another seed. In rev-vdW-DF2 its top was over 0.1 eV lower (about 14% of a typical barrier) in 24, and that much higher in 11. Only 10 of the lower ones were converged saddles that lead to the products, and those were at most 0.5 eV lower.", "As a test of the program alone, VASP made r²SCAN+rVV10 single points on the same structures for 1099 steps of smaller fragments without spin. Its barriers differed from our DFT code's by a mean 0.004 eV (0.6% of their mean size), and by at most 0.03."], "outcome": "The top is a saddle that was converged on DFT's forces, with a negative curvature along its mode. DFT relaxations from its two sides gave the structures before and after it. Those could stop at 0.05 eV/Å, so either may be a shelf and no true minimum.", "top_above_the_reactants_eV": {"rev-vdW-DF2": 0.14, "r²SCAN+rVV10": 0.21, "optB88-vdW": 0.17, "RPBE": 0.17, "range": "0.07 eV, 41% of their mean size (0.07 eV without RPBE)"}, "reaction_energy_eV": {"rev-vdW-DF2": -0.47, "r²SCAN+rVV10": -0.54, "optB88-vdW": -0.48, "RPBE": -0.41, "range": "0.13 eV, 27% of their mean size (0.07 eV without RPBE)", "signs": "agree"}, "rates": {"about": "By transition-state theory, at kT/h over the highest in free energy of the top and the two sides, with no tunnelling, diffusion or count of equivalent paths. Where two fragments meet, a constant is per site, and is to be multiplied by both coverages. The adsorbate's atoms vibrate harmonically on a rigid slab, with imaginary modes and those under 50 cm⁻¹ raised to that, which understates the entropy of what is loosely bound.", "°C": [200, 300, 400], "forward": {"rev-vdW-DF2_zero_point_change_to_the_top_eV": -0.08, "rev-vdW-DF2_prefactor_over_the_top_at_300_°C_per_s": "7.7e+12", "log10_rate_constant_per_s": {"rev-vdW-DF2": [12.2, 12.3, 12.5], "r²SCAN+rVV10": [11.4, 11.7, 11.9], "optB88-vdW": [11.9, 12.1, 12.3], "RPBE": [11.8, 12.0, 12.2], "range": [0.8, 0.6, 0.6], "range_without_RPBE": [0.8, 0.6, 0.6]}}, "backward": {"rev-vdW-DF2_zero_point_change_to_the_top_eV": -0.07, "rev-vdW-DF2_prefactor_over_the_top_at_300_°C_per_s": "8.7e+12", "log10_rate_constant_per_s": {"rev-vdW-DF2": [7.1, 8.2, 8.9], "r²SCAN+rVV10": [5.6, 6.9, 7.9], "optB88-vdW": [6.7, 7.8, 8.6], "RPBE": [7.3, 8.4, 9.1], "range": [1.7, 1.5, 1.2], "range_without_RPBE": [1.5, 1.3, 1.0]}}}, "in_rev-vdW-DF2": {"apart": {"PH*": "P to 1 Ni and 2 Si", "H*": "H to 1 Si", "P*": "P to 1 Ni and 2 Si"}, "along_the_path": {"before": {"eV_against_the_top_on_the_structures_mesh": -0.1, "parting_P1–H2_Å": 1.53, "bonded": "P to 1 Ni and 2 Si; H to 1 Ni"}, "top": {"eV_against_the_top_on_the_structures_mesh": 0.0, "parting_P1–H2_Å": 1.83, "bonded": "P to 1 Ni and 2 Si; H to 1 Ni"}, "after": {"eV_against_the_top_on_the_structures_mesh": -0.15, "parting_P1–H2_Å": 2.42, "bonded": "P to 1 Ni and 2 Si; H to 2 Ni"}}, "at_the_top": {"bonds_to_the_slab_Å": {"P1–Si(s)": [2.26, 2.31], "P1–Ni(s)": [2.4], "H2–Ni(s)": [1.59]}, "own_bonds_Å": {"P1–H2": 1.83}, "bader_charge_e": -0.83, "bader_charges_e": {"P1": -0.7, "H2": -0.12}, "work_function_eV": {"clean": 5.01, "with_it": 5.0}, "d_band_centre_of_the_bonded_atoms_when_clean_eV": -1.77, "largest_move_of_a_slab_atom_Å": 0.1, "wavenumbers_cm-1": "595i 214 263 308 585 1448", "structure_Å": "P1 0.00 0.00 1.47; H2 1.29 1.20 0.99; Si(s) 0.43 -1.71 0.06; Si(s) -1.57 0.94 0.05; Ni(s) 1.90 0.11 0.01"}}, "run_times": ["a search for a fragment's poses with the learned potential PET-MAD (82 atoms): 192 s on 16 vCPUs (Intel Xeon).", "a search for a step's saddles with the learned potential PET-MAD (82 atoms): 667 s on 16 vCPUs (Intel Xeon).", "rev-vdW-DF2 search for a saddle and its ends in our DFT code, with the learned potential PET-MAD choosing the steps (82 atoms): 605 s on 16 vCPUs (Intel Xeon).", "rev-vdW-DF2 relaxation of a slab in our DFT code (80 atoms): 40 s on 16 vCPUs (Intel Xeon).", "rev-vdW-DF2 single point on a slab in our DFT code, with a search for lower electronic states, 3 runs (80 to 82 atoms): 25 to 429 s each on 16 vCPUs (AMD EPYC, Intel Xeon).", "r²SCAN+rVV10 single point on a slab in our DFT code, with a search for lower electronic states, 2 runs (80 to 82 atoms): 151 to 243 s each on 16 vCPUs (AMD EPYC, Intel Xeon).", "optB88-vdW single point on a slab in our DFT code, with a search for lower electronic states, 2 runs (80 to 82 atoms): 34 to 48 s each on 16 vCPUs (AMD EPYC, Intel Xeon).", "RPBE single point on a slab in our DFT code, with a search for lower electronic states, 2 runs (80 to 82 atoms): 28 to 45 s each on 16 vCPUs (AMD EPYC).", "searches for saddles and their ends with a learned potential, and not DFT (82 atoms): 16 s on one shared H100.", "rev-vdW-DF2 force constants of an adsorbate by finite differences in our DFT code (82 atoms): 381 s on 16 vCPUs (Intel Xeon)."]}